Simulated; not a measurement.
{"formula": "PaNH2", "space_group": "Pmmn", "property": "orbital make-up of the electronic states", "method": {"name": "r²SCAN, with Löwdin's projections of the states", "program": "our DFT code", "known_error": "In our tests on 61 crystals, our DFT code and VASP agreed within 0.05 eV on a centre and 1 point on a share nine times in ten, but another choice of orbitals often changes a share by 10 to 60% of itself, and typically moves a centre by 0.1 eV, or by 0.3 for an early metal's d and 0.7 for a metal's p."}, "notes": ["Our DFT code projects the states on free atoms' orbitals, made orthogonal by Löwdin's method, and our own script averages over energy, so counts and shares are approximate.", "A shell's centre is the mean energy of the middle 80% of its filled states, over all its element's atoms, and its marks are the means around their 10% and 90% points. Its count includes its share of the bonds, so a formally empty shell has one too.", "What a shell has below the lowest energy that is counted, as in the 2s bands of N, O and F, is left out, so its count can be short.", "Energies are from the valence-band top, and states are counted down to −12 eV. A shell may have gaps between its marks, so its centre is a mean and needn't be a level. Weight in a distant band can pull a mark far out, and the centre too.", "In reality the 5f states of Pa are much changed by spin–orbit coupling and by correlation, which are left out, so their figures are only a rough guide.", "The shares of the highest filled and the lowest empty state are means over any states that are degenerate with them. Those within 0.3 eV can differ, since a flatter band nearby can outweigh that state.", "The rest of the states lies in shells that aren't named, such as most elements' outer s, or in no orbital, as between the atoms. Most metals' empty p shells aren't projected on, so their neighbours' counts and shares take in part of that weight.", "The d shell of Pa is wide enough to take in part of the neighbours' states, so its weight in the filled states can be too high.", "The remaining notes are on the crystal's structure and ground state.", "Few compounds of Pa have been made, so a missing competing phase is likelier than usual.", "The ground state's two gaps alone don't show whether spin–orbit coupling has inverted the bands."], "caution": "The crystal's structure or ground state is in some doubt; see the notes after the results.", "structure": {"origin_choice": 2, "cell": {"a": 3.71, "b": 4.204, "c": 5.25}, "sites": [["Pa", "2a", 0.25, 0.25, 0.2228], ["N", "2b", 0.25, 0.75, 0.0381], ["H", "4e", 0.25, 0.5152, 0.5953]], "relaxed_in": "r²SCAN", "starting_structure": "a calculated one from the Alexandria database"}, "values": {"filled_shells": {"Pa 6d": {"electrons_per_atom": 2.1, "centre_eV": -4.41, "lower_mark_eV": -6.0, "upper_mark_eV": -2.8}, "Pa 5f": {"electrons_per_atom": 1.5, "centre_eV": -2.76, "lower_mark_eV": -4.4, "upper_mark_eV": -1.5}, "N 2p": {"electrons_per_atom": 3.7, "centre_eV": -3.54, "lower_mark_eV": -5.2, "upper_mark_eV": -2.2}, "H 1s": {"electrons_per_atom": 1.0, "centre_eV": -4.0, "lower_mark_eV": -6.3, "upper_mark_eV": -1.9}}, "shares_within_0.3_eV_of_the_valence_band_top_percent": {"Pa 5f": 47, "H 1s": 28, "N 2p": 18, "Pa 6d": 4, "the rest": 2}, "shares_within_0.3_eV_of_the_conduction_band_bottom_percent": {"Pa 5f": 87, "Pa 6d": 10, "N 2p": 1, "the rest": 1}, "shares_of_the_highest_filled_state_percent": {"Pa 5f": 47, "H 1s": 29, "N 2p": 20, "Pa 6d": 2, "the rest": 2}, "shares_of_the_lowest_empty_state_percent": {"Pa 5f": 81, "Pa 6d": 16, "N 2p": 1, "the rest": 2}}, "ground_state": {"method": "r²SCAN", "program": "our DFT code", "energy_above_hull_meV_per_atom": 0, "magnetic_order": "none"}, "notes_on_the_results": {"notes": ["The remaining notes are on the crystal's structure and ground state.", "In r²SCAN, a gap as narrow as this crystal's is often half the real one, or less."]}, "run_times": {"this_property": ["Our DFT code, r²SCAN single point with density of states (8 atoms, 336 k-points, 2,145-point k-mesh for the density of states): 5 s on 16 vCPUs (AMD EPYC)."]}}